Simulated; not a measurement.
{"formula": "Ti2Se", "space_group": "Pnnm", "property": "phonon spectrum", "method": {"name": "harmonic phonons by finite displacements in r²SCAN", "program": "The DFT code for the forces and phonopy 4.13 for the interpolation, with our own scripts for the force constants and sums", "known_error": "In our tests on crystals that r²SCAN makes magnetic metals, the highest optical frequency at Γ, without any longitudinal shift, was typically 4% from the measured one and at worst 19% (12 crystals), but it gave a stable ferromagnet (hcp Co) a large imaginary mode in two programs."}, "notes": ["The force constants are from frozen waves at 12 distinct wavevectors, on a superlattice that is at least 13 Å across.", "The k-mesh stands for a supercell 36 Å across, and not the 48 or more that we aim at in a metal, to keep within our limits on one calculation's memory and time.", "Its magnetic state has less symmetry than its space group, as has any distortion that comes with it, which can split modes, and where it makes two kinds of one named point, the softer is listed.", "The electrons are smeared by 0.15 eV, which weakens any anomaly that comes from the Fermi surface.", "The sums over the modes are given whether or not the crystal survives to each temperature, and leave out anharmonicity, thermal expansion, the electrons' part and the spins' part.", "The k-points can move a metal's low modes far: in our tests a denser mesh raised one by half in one metal, and made a large imaginary one real in another.", "The spectrum is that of this magnetic state, and weak moments that the real metal lacks could hide an instability.", "An instability that the Fermi surface causes between the calculated wavevectors could be missed, as could a weak one to a uniform strain.", "The Debye temperature is that of a Debye spectrum with the same mean frequency, and can lie far from the usual one, which rests on the sound waves.", "The dispersion's lines are in the reciprocal axes of the conventional cell, and run from Γ up to the wave that doubles the primitive cell. A point with * is interpolated, which is least sure for the lowest branches, and can make a real mode imaginary. Only the lowest and the highest modes are listed, and … stands for the rest.", "Wavevectors q are in the reciprocal axes of the conventional cell."], "caution": "The crystal's structure or ground state is in some doubt; see the notes after the results.", "values": {"has_imaginary_modes": false, "highest_frequency_cm-1": 329, "optical_frequencies_at_gamma_cm-1": [61, 83, 84, 87, 88, 89, 98, 102, 111, 115, 116, 120, 121, 123, 126, 132, 134, 135, 136, 136, 137, 137, 138, 146, 148, 153, 160, 162, 163, 164, 166, 170, 174, 181, 181, 182, 182, 186, 188, 190, 193, 198, 198, 200, 200, 207, 208, 210, 212, 214, 214, 216, 218, 223, 226, 229, 231, 232, 233, 234, 235, 235, 236, 236, 244, 244, 244, 246, 252, 252, 252, 252, 257, 257, 264, 266, 267, 268, 268, 271, 275, 276, 277, 278, 278, 279, 280, 282, 283, 285, 293, 294, 294, 297, 298, 300, 301, 308, 312, 313, 315, 319, 319, 323, 326], "frequencies_at_zone_boundary_cm-1": {"q = (0, 1/2, 0)": [36, 36, 46, 46, 69, 69, 93, 93, 98, 98, 104, 104, 105, 105, 110, 110, 128, 128, 133, 133, 136, 136, 141, 141, 143, 143, 147, 147, 152, 152, 164, 164, 169, 169, 176, 176, 179, 179, 180, 180, 185, 185, 194, 194, 197, 197, 200, 200, 207, 207, 208, 208, 216, 216, 216, 216, 224, 224, 229, 229, 233, 233, 235, 235, 238, 238, 239, 239, 242, 242, 247, 247, 248, 248, 256, 256, 262, 262, 266, 266, 269, 269, 274, 274, 277, 277, 278, 278, 280, 280, 282, 282, 288, 288, 293, 293, 298, 298, 300, 300, 309, 309, 313, 313, 320, 320, 325, 325], "q = (1/2, 0, 0)": [45, 45, 53, 53, 84, 84, 88, 88, 95, 95, 100, 100, 105, 105, 112, 112, 125, 125, 138, 138, 139, 139, 140, 140, 141, 141, 144, 144, 149, 149, 154, 154, 167, 167, 168, 168, 173, 173, 184, 184, 188, 188, 191, 191, 200, 200, 204, 204, 207, 207, 207, 207, 219, 219, 219, 219, 222, 222, 234, 234, 236, 236, 236, 236, 241, 241, 242, 242, 246, 246, 247, 247, 250, 250, 254, 254, 258, 258, 266, 266, 269, 269, 270, 270, 276, 276, 280, 280, 281, 281, 283, 283, 292, 292, 294, 294, 297, 297, 299, 299, 305, 305, 308, 308, 321, 321, 328, 328], "q = (1/2, 1/2, 0)": [63, 63, 65, 65, 65, 65, 75, 75, 100, 100, 104, 104, 105, 105, 114, 114, 124, 124, 131, 131, 136, 136, 139, 139, 144, 144, 148, 148, 151, 151, 155, 155, 159, 159, 171, 171, 175, 175, 185, 185, 190, 190, 193, 193, 198, 198, 205, 205, 210, 210, 211, 211, 216, 216, 220, 220, 223, 223, 223, 223, 236, 236, 236, 236, 239, 239, 242, 242, 247, 247, 248, 248, 251, 251, 253, 253, 258, 258, 266, 266, 269, 269, 274, 274, 276, 276, 278, 278, 280, 280, 281, 281, 293, 293, 294, 294, 297, 297, 298, 298, 305, 305, 307, 307, 322, 322, 328, 328], "q = (0, 0, 1/2)": [126, 126, 130, 130, 134, 134, 138, 138, 141, 141, 141, 141, 148, 149, 149, 149, 150, 150, 151, 151, 157, 157, 158, 158, 164, 164, 165, 165, 166, 166, 167, 167, 173, 173, 177, 177, 181, 181, 183, 183, 192, 192, 200, 200, 201, 201, 205, 205, 209, 209, 218, 218, 220, 221, 223, 223, 225, 225, 234, 234, 234, 234, 239, 239, 243, 243, 245, 245, 246, 246, 247, 247, 255, 255, 257, 257, 258, 258, 260, 260, 264, 264, 270, 270, 278, 278, 279, 279, 280, 280, 285, 285, 289, 289, 289, 289, 300, 300, 302, 302, 307, 307, 312, 312, 323, 323, 323, 323], "q = (0, 1/2, 1/2)": [126, 126, 130, 130, 134, 134, 140, 140, 140, 140, 144, 144, 144, 144, 148, 148, 150, 150, 150, 150, 157, 157, 161, 161, 164, 164, 164, 164, 170, 170, 170, 170, 173, 173, 175, 175, 179, 179, 183, 183, 192, 192, 200, 200, 201, 201, 206, 206, 209, 209, 217, 217, 218, 218, 223, 223, 232, 232, 234, 234, 235, 235, 238, 238, 242, 242, 244, 244, 247, 247, 248, 248, 253, 253, 257, 257, 259, 259, 260, 260, 265, 265, 270, 270, 278, 278, 279, 279, 280, 280, 283, 283, 289, 289, 290, 290, 301, 301, 302, 302, 308, 308, 311, 311, 323, 323, 323, 323], "q = (1/2, 1/2, 1/2)": [128, 128, 129, 129, 132, 132, 138, 138, 141, 141, 141, 141, 143, 143, 148, 148, 152, 152, 156, 156, 157, 157, 159, 159, 165, 165, 166, 166, 167, 167, 170, 170, 173, 173, 178, 178, 179, 179, 183, 183, 191, 191, 194, 194, 201, 201, 203, 203, 211, 211, 217, 217, 219, 219, 224, 224, 228, 228, 235, 235, 236, 236, 240, 240, 241, 241, 243, 243, 247, 247, 251, 251, 255, 255, 256, 256, 258, 258, 260, 260, 267, 267, 271, 271, 278, 278, 278, 278, 283, 283, 286, 286, 288, 288, 293, 293, 298, 298, 300, 300, 306, 306, 310, 310, 322, 322, 324, 324], "q = (1/2, 0, 1/2)": [128, 128, 129, 129, 130, 130, 139, 139, 141, 141, 142, 142, 146, 146, 147, 147, 153, 153, 154, 154, 158, 158, 159, 159, 165, 165, 166, 166, 168, 168, 169, 169, 172, 172, 175, 175, 179, 179, 184, 184, 192, 192, 195, 195, 200, 200, 206, 206, 213, 213, 216, 216, 220, 220, 221, 221, 229, 229, 233, 233, 235, 235, 239, 239, 242, 242, 244, 244, 246, 246, 250, 250, 253, 253, 256, 256, 260, 260, 260, 260, 267, 267, 270, 270, 278, 278, 280, 280, 282, 282, 287, 287, 289, 289, 292, 292, 298, 298, 301, 301, 306, 306, 310, 310, 321, 321, 324, 324]}, "dispersion_cm-1": {"(ζ, 0, 0)": {"ζ = 0": [0, 0, 0, 61, 83, 84, 87, 88, 89, 98, 102, 111, 115, 115, 120, 121, 123, "…", 315, 319, 319, 323, 326], "ζ = 1/4*": [23, 27, 44, 66, 69, 77, 86, 91, 98, 99, 103, 105, 112, 112, 119, "…", 312, 320, 321, 326, 328], "ζ = 1/2": [45, 45, 53, 53, 84, 84, 88, 88, 95, 95, 100, 100, 105, 105, 112, 112, 125, 125, 138, 138, 139, 139, 140, 140, 141, 141, 144, 144, 149, 149, "…", 299, 299, 305, 305, 307, 307, 321, 321, 328, 328]}, "(0, ζ, 0)": {"ζ = 0": [0, 0, 0, 61, 83, 84, 87, 88, 89, 98, 102, 111, 115, 115, 120, 121, 123, "…", 315, 319, 319, 323, 326], "ζ = 1/4*": [18, 23, 35, 52, 69, 87, 90, 91, 100, 100, 102, 103, 106, 112, 116, "…", 314, 319, 320, 323, 326], "ζ = 1/2": [36, 36, 47, 47, 69, 69, 93, 93, 98, 98, 104, 104, 105, 105, 110, 110, 128, 128, 133, 133, 136, 136, 141, 141, 143, 143, 147, 147, 152, 152, "…", 299, 299, 309, 309, 313, 313, 320, 320, 325, 325]}, "(0, 0, ζ)": {"ζ = 0": [0, 0, 0, 61, 83, 84, 87, 88, 89, 98, 102, 111, 115, 115, 120, 121, 123, "…", 315, 319, 319, 323, 326], "ζ = 1/4": [87, 93, 95, 102, 102, 108, 111, 115, 116, 121, 123, 126, 126, 127, 130, "…", 313, 316, 319, 319, 325], "ζ = 1/2": [126, 126, 129, 129, 134, 134, 138, 138, 141, 141, 141, 141, 148, 149, 149, 149, 150, 150, 151, 151, 157, "…", 307, 307, 311, 311, 323, 323, 323, 323]}}, "density_of_states": {"bin_width_cm-1": 20, "percent_of_modes": [0, 0, 0, 1, 2, 4, 8, 10, 8, 8, 8, 9, 12, 11, 8, 7, 3]}, "mean_frequency_cm-1": 213, "mean_frequency_by_element_cm-1": {"Ti": 224, "Se": 192}, "debye_temperature_of_the_mean_frequency_K": 408, "widest_gap_cm-1": 0, "zero_point_energy_meV_per_atom": 39.6, "vibrational_free_energy_meV_per_atom": {"50 K": 39, "100 K": 38, "200 K": 24, "298 K": 1, "600 K": -111, "1000 K": -319}, "vibrational_entropy_J_per_K_mol_atoms": {"50 K": 1.2, "100 K": 6.6, "200 K": 18.2, "298 K": 26.8, "600 K": 43.4, "1000 K": 56.0}, "isochoric_heat_capacity_J_per_K_mol_atoms": {"50 K": 3.6, "100 K": 12.4, "200 K": 20.4, "298 K": 22.7, "600 K": 24.4, "1000 K": 24.7}, "isochoric_specific_heat_at_298_K_J_per_g_K": 0.39, "mean_on_site_force_constant_N_per_m": {"Ti": 152, "Se": 192}, "rms_displacement_along_one_axis_at_298_K_Å": {"Ti": 0.07, "Se": 0.065}, "rms_displacement_along_one_axis_at_0_K_Å": {"Ti": 0.042, "Se": 0.036}, "rms_displacement_by_axis_at_298_K_Å": {"Ti": {"a": 0.07, "b": 0.068, "c": 0.071}, "Se": {"a": 0.065, "b": 0.068, "c": 0.063}}}, "structure": {"cell": {"a": 11.722, "b": 14.488, "c": 3.439}, "sites": [["Ti", "4g", 0.0291, 0.1086, 0], ["Ti", "4g", 0.0867, 0.5765, 0], ["Ti", "4g", 0.3129, 0.7055, 0], ["Ti", "4g", 0.3554, 0.4795, 0], ["Ti", "4g", 0.3861, 0.9257, 0], ["Ti", "4g", 0.4069, 0.2382, 0], ["Se", "4g", 0.0662, 0.294, 0], ["Se", "4g", 0.1878, 0.8501, 0], ["Se", "4g", 0.2544, 0.0863, 0]], "relaxed_in": "r²SCAN", "starting_structure": "a measured one from the Crystallography Open Database"}, "ground_state": {"method": "r²SCAN", "program": "dft", "energy_above_hull_meV_per_atom": 0, "magnetic_order": "antiferromagnetic", "kind_of_order_is_decided_in_this_method": false}, "notes_on_the_results": {"notes": ["The zone's boundary is listed only where a wave doubles the cell. The softest mode there has 54% of its kinetic energy on Ti and 46% on Se, and moves the atoms mostly along a.", "The spectrum has no gap wider than 6 cm⁻¹.", "The forces are those of its calculated antiferromagnetic order at 0 K.", "The remaining notes are on the crystal's structure and ground state.", "The magnetic order is undecided, since the lowest states are too close to rank with confidence. Only some starts reach its moments, and DFT often gives such a metal moments that the real one lacks, so this one's may not be real."]}, "run_times": {"this_property": ["r²SCAN single point, 85 runs (72 atoms, 32 k-points, spin-polarised): 6.7 to 30 min each on 16 vCPUs, summing to 18 h.", "r²SCAN single point, 162 runs (144 atoms, 16 k-points, spin-polarised): 9.9 to 30 min each on 32 vCPUs (AMD EPYC), summing to 38 h.", "r²SCAN single point, 109 runs (144 atoms, 16 k-points, spin-polarised): 17 to 63 min each on 32 vCPUs, summing to 59 h.", "phonopy, phonon spectrum and thermal properties from given force constants (36 atoms): 2 s on 4 vCPUs (AMD EPYC).", "phonopy, phonon density of states from given force constants (36 atoms): 2 s on 4 vCPUs (AMD EPYC).", "phonopy, phonon dispersion from given force constants (36 atoms): 2 s on 4 vCPUs (AMD EPYC).", "Together these used 3399 vCPU-hours."]}}